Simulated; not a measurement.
{"material": "amorphous SiO₂/largely crystalline HfO₂ with an oxide layer of Tb, at 10.9×10¹⁴ cations/cm²", "family": "thinner and thicker dipole layers between amorphous silica and largely crystalline hafnia", "design": {"dopant": "Tb", "codopant": null, "share": 50, "cations": 12}, "added_cations_1e14_per_cm2": {"Tb": 10.88}, "method": "Learned potentials made this structure. NEP89 quenched the two films, and PET-MAD relaxed them, and then, with every mass set to 25 u, melted the middle of the stack at 5000 K, held it at 3200 K for 4.5 ps, cooled it to 1400 K in 9 ps and then to 100 K, and relaxed it. r²SCAN in our DFT code at 500 eV (PAW, Γ point, dipole correction) then relaxed it for up to 12 steps, towards 0.12 eV/Å. Atoms tagged 0 stayed where the potentials put them, and those tagged 2 moved as one body. The undoped stacks' and crystalline oxides' values were calculated beforehand in our DFT code, with the same PAW files. A threshold shift is the vacuum step of a blank, which is the same stack with a layer of HfO₂, less this stack's. The learned potential is poor for open 4f shells, so it melted Y in place of Tb, and only the DFT relaxation tells the two apart. There Tb is trivalent, with its 4f electrons held in the core, so their levels are left out of the gap. The blank's layer has as many cations as this one. What HSE06 adds to the blank is taken from a blank with eight. No cell was tested for whether bonds still join the silica to the hafnia.", "check_against_measurements": "At this dose the method failed its check. With La, Al and Y, mean shifts from the blank were 0.37 V off, where predicting no shift gives 0.29, though the three came out in the measured order. From the stack with no layer, which wasn't the check's zero, they were 0.20 V off. The measured values were interpolated or scaled from other doses, and the other elements and quantities are unchecked at this one. No measured shift was compared for Tb.", "limits": "There is no silicon channel, gate metal or fixed charge, and the layer was put at the interface by hand. The potentials have no explicit long-range electrostatics. PET-MAD's energies favour large dipoles more than r²SCAN's do, so it probably exaggerates differences between layers. The slab's free faces can set its gap. The melt's height is fixed by an assumed volume for each oxide, which the added thickness mostly repeats.", "note": "This is one small glass. Its step scatters from glass to glass by 0.6 to 1.2 V, depending on the layer, so only the mean of many is a prediction. A state's shares are as our DFT code divides it among the atoms, and another division would give other shares.", "caution": "Some of these results are doubtful; see the notes after them.", "zero_of_the_shifts": "The blank only adds HfO₂ to HfO₂, which should shift nothing, yet its vacuum step lies 0.41 ± 0.05 V from that of the stack with no layer, for an unknown cause. So the zero of these shifts is unsure by about that much, and those from the blank were mostly more negative than the measured ones.", "threshold_shift_of_all_cells_V": {"mean": -0.633, "standard_error": 0.089, "cells": 128, "mean_from_the_stack_with_no_layer": -0.223}, "r2SCAN": {"vacuum_step_hafnia_less_silica_eV": -1.321, "slab_gap_eV": 4.251, "highest_filled_state_shares": {"O": 0.95, "Si": 0.01, "Hf": 0.01, "Tb": 0.03}, "lowest_empty_state_shares": {"O": 0.4, "Si": 0.0, "Hf": 0.6, "Tb": 0.0}, "threshold_shift_V": -0.032, "largest_force_left_eV_per_angstrom": 0.106, "dopants": {"Tb": {"effective_coordination_number": 5.41, "oxygen_bond_angstrom": 2.291, "share_of_its_oxygens_on_Si": 0.51, "share_of_its_oxygens_on_Hf": 0.32}}, "Si_O_Si_bridges": 41, "oxygens_on_one_Si": 14, "O_O_bonds": 0}, "structure_from_the_learned_potentials": {"cell_angstrom": [10.5, 10.5, 30.0], "elements": "O O O O Si Si O Si Si Si Si O O Si O O O O Si O O O Si O O O Si Si O Si Si Si Si O O O O Si O O O Si O Si O O O O Si O O O O O O Si Si O Si O O O O O Si O O O O Si O O Hf O O O O O O O O O O O O O O Hf O Hf O Hf O O Hf O O O O O Hf Hf O Hf O O O O O Hf O Hf Hf Hf O Hf O Hf O Hf O O O O O O Hf Hf Hf O Hf O O O Hf Hf Hf O O O O Hf Hf O Tb O O O Tb Tb O Tb O Tb O O O O O Tb Tb Tb O O O O O Tb O Tb O Tb O Tb", "tags": "111001101011111101001001001001000101011101111011100000110100111010100101112111121122211222112212121121212222222112221212121211122212112121121112111111111111111111111111111111", "positions_angstrom": [[3.562, 2.017, 11.767], [8.828, 7.879, 10.29], [7.252, 5.123, 14.2], [1.158, 9.436, 7.084], [10.282, 9.322, 7.89], [7.606, 7.509, 11.279], [5.446, 10.325, 13.05], [3.871, 9.848, 6.398], [7.698, 3.506, 14.196], [7.702, 5.45, 6.349], [3.734, 0.258, 9.276], [4.274, 6.444, 10.808], [1.305, 5.651, 10.88], [1.257, 6.645, 12.133], [4.759, 10.108, 10.364], [8.336, 2.949, 12.732], [6.388, 6.367, 6.15], [9.467, 9.872, 12.078], [8.786, 3.986, 8.742], [4.925, 8.612, 6.228], [10.24, 4.546, 9.116], [4.45, 1.598, 8.719], [5.206, 7.167, 6.911], [3.929, 1.245, 14.686], [5.641, 7.363, 8.476], [8.546, 9.056, 5.31], [4.05, 6.288, 12.411], [4.771, 2.083, 7.206], [7.656, 3.997, 5.615], [1.245, 4.539, 9.703], [1.164, 9.407, 5.472], [3.706, 4.853, 7.806], [9.131, 0.048, 5.713], [4.939, 4.903, 8.9], [3.899, 6.18, 6.871], [8.046, 3.362, 10.08], [9.299, 10.493, 7.343], [7.268, 2.771, 11.399], [6.799, 8.961, 11.481], [3.619, 4.937, 13.173], [9.624, 7.906, 7.429], [9.934, 8.909, 10.86], [2.702, 7.178, 12.655], [4.322, 10.22, 14.329], [6.878, 1.141, 11.247], [0.422, 7.996, 5.064], [2.327, 0.585, 9.993], [6.795, 6.32, 10.554], [5.431, 6.251, 9.679], [3.931, 3.467, 6.974], [6.352, 2.299, 7.074], [4.395, 0.877, 6.163], [0.125, 0.099, 5.006], [2.744, 9.601, 5.213], [0.621, 8.087, 11.681], [2.147, 1.767, 11.116], [9.46, 7.758, 5.794], [0.555, 5.975, 13.436], [7.792, 2.586, 6.42], [8.871, 6.288, 5.574], [6.0, 3.565, 11.899], [5.186, 9.699, 15.617], [8.248, 7.242, 12.721], [8.246, 1.367, 5.431], [5.906, 10.341, 11.458], [8.867, 2.793, 7.632], [9.067, 3.555, 15.077], [2.251, 5.004, 8.505], [7.91, 5.144, 7.955], [6.123, 6.314, 14.484], [3.472, 9.816, 7.986], [0.024, 9.518, 9.48], [2.011, 2.797, 19.508], [0.963, 2.444, 17.77], [1.504, 9.619, 24.991], [3.432, 4.284, 19.346], [0.562, 6.165, 21.103], [8.541, 7.859, 19.425], [6.072, 4.285, 19.349], [6.746, 6.121, 24.994], [3.196, 2.636, 21.325], [3.003, 0.942, 19.29], [1.818, 7.869, 23.174], [9.562, 9.624, 24.941], [9.558, 6.128, 24.948], [7.702, 2.646, 17.56], [0.032, 5.608, 16.197], [5.599, 0.872, 24.562], [4.349, 4.379, 22.981], [8.191, 6.125, 23.472], [5.747, 9.704, 21.049], [4.607, 7.946, 20.832], [4.348, 0.872, 22.976], [7.074, 4.374, 23.178], [7.233, 6.166, 19.556], [7.073, 0.873, 23.178], [3.233, 6.173, 21.18], [4.304, 6.131, 24.939], [8.525, 6.091, 21.329], [3.394, 7.981, 19.161], [5.602, 4.373, 24.565], [2.003, 9.504, 19.252], [7.072, 7.873, 23.18], [4.702, 4.334, 20.931], [1.822, 0.872, 23.174], [9.601, 0.873, 22.988], [9.56, 2.623, 24.942], [6.747, 9.623, 24.994], [1.819, 4.375, 23.168], [2.936, 9.621, 23.458], [4.305, 9.624, 24.931], [9.783, 0.894, 20.96], [7.281, 9.668, 19.605], [0.356, 0.871, 24.569], [9.6, 4.375, 22.989], [5.598, 7.872, 24.566], [6.741, 6.079, 17.606], [0.357, 4.372, 24.569], [5.758, 6.165, 20.995], [0.354, 7.87, 24.572], [8.648, 0.835, 19.353], [1.503, 6.118, 24.992], [8.517, 9.636, 21.352], [1.503, 2.625, 24.985], [0.49, 2.542, 20.797], [0.8, 4.558, 19.217], [7.256, 2.57, 19.562], [2.939, 6.123, 23.46], [8.189, 9.623, 23.47], [4.306, 2.624, 24.93], [9.935, 4.504, 20.882], [6.747, 2.623, 24.989], [6.012, 0.898, 19.14], [0.497, 9.825, 20.6], [8.191, 2.623, 23.468], [9.956, 7.863, 20.817], [2.938, 2.624, 23.456], [8.079, 0.387, 15.216], [8.467, 2.65, 21.299], [9.601, 7.87, 22.988], [8.662, 4.478, 19.293], [2.106, 6.176, 19.374], [4.529, 0.874, 20.795], [4.348, 7.871, 22.978], [9.66, 10.143, 16.522], [2.967, 9.443, 14.026], [2.826, 5.792, 17.393], [6.417, 2.701, 14.698], [7.853, 9.39, 13.726], [2.418, 1.516, 16.395], [4.39, 2.568, 16.992], [5.976, 8.045, 16.998], [1.554, 3.096, 10.348], [0.929, 9.806, 13.461], [3.204, 9.604, 21.248], [4.972, 5.936, 15.548], [5.402, 6.868, 13.127], [6.021, 8.002, 19.248], [0.835, 7.763, 19.195], [2.082, 5.482, 15.354], [9.761, 3.893, 17.391], [6.349, 1.24, 16.515], [5.724, 2.537, 21.08], [9.817, 8.684, 14.82], [0.519, 0.83, 15.027], [1.338, 10.111, 17.476], [7.445, 9.617, 17.515], [9.258, 6.485, 14.663], [7.088, 7.52, 15.064], [4.502, 2.974, 13.372], [1.877, 3.37, 15.013], [0.224, 2.61, 13.862], [1.077, 1.305, 12.268], [4.837, 4.608, 17.459]]}, "structure_after_r2SCAN": {"cell_angstrom": [10.5, 10.5, 30.0], "elements": "O O O O Si Si O Si Si Si Si O O Si O O O O Si O O O Si O O O Si Si O Si Si Si Si O O O O Si O O O Si O Si O O O O Si O O O O O O Si Si O Si O O O O O Si O O O O Si O O Hf O O O O O O O O O O O O O O Hf O Hf O Hf O O Hf O O O O O Hf Hf O Hf O O O O O Hf O Hf Hf Hf O Hf O Hf O Hf O O O O O O Hf Hf Hf O Hf O O O Hf Hf Hf O O O O Hf Hf O Tb O O O Tb Tb O Tb O Tb O O O O O Tb Tb Tb O O O O O Tb O Tb O Tb O Tb", "tags": "111001101011111101001001001001000101011101111011100000110100111010100101112111121122211222112212121121212222222112221212121211122212112121121112111111111111111111111111111111", "positions_angstrom": [[3.578, 2.095, 11.652], [8.808, 7.976, 10.179], [7.236, 5.348, 13.987], [1.158, 9.436, 7.084], [10.282, 9.322, 7.89], [7.604, 7.591, 11.189], [5.447, 10.33, 12.97], [3.871, 9.848, 6.398], [7.686, 3.742, 14.063], [7.702, 5.45, 6.349], [3.688, 0.286, 9.254], [4.224, 6.522, 10.684], [1.261, 5.792, 10.795], [1.224, 6.797, 12.034], [4.666, 10.122, 10.366], [8.288, 3.051, 12.652], [6.388, 6.367, 6.15], [9.426, 10.024, 11.965], [8.786, 3.986, 8.742], [4.925, 8.612, 6.228], [10.226, 4.574, 9.094], [4.45, 1.598, 8.719], [5.206, 7.167, 6.911], [3.943, 1.387, 14.459], [5.641, 7.363, 8.476], [8.546, 9.056, 5.31], [4.007, 6.472, 12.281], [4.771, 2.083, 7.206], [7.656, 3.997, 5.615], [1.219, 4.617, 9.688], [1.164, 9.407, 5.472], [3.706, 4.853, 7.806], [9.131, 0.048, 5.713], [4.953, 4.893, 8.888], [3.899, 6.18, 6.871], [8.045, 3.368, 10.049], [9.299, 10.493, 7.343], [7.225, 2.824, 11.344], [6.789, 9.036, 11.333], [3.571, 5.141, 13.071], [9.624, 7.906, 7.429], [9.885, 9.016, 10.793], [2.672, 7.372, 12.511], [4.316, 10.344, 14.216], [6.821, 1.203, 11.205], [0.422, 7.996, 5.064], [2.271, 0.684, 9.907], [6.795, 6.351, 10.542], [5.442, 6.25, 9.653], [3.931, 3.467, 6.974], [6.352, 2.299, 7.074], [4.395, 0.877, 6.163], [0.125, 0.099, 5.006], [2.744, 9.601, 5.213], [0.567, 8.223, 11.625], [2.14, 1.844, 11.053], [9.46, 7.758, 5.794], [0.541, 6.138, 13.338], [7.792, 2.586, 6.42], [8.871, 6.288, 5.574], [5.972, 3.676, 11.774], [5.167, 9.93, 15.541], [8.29, 7.39, 12.615], [8.246, 1.367, 5.431], [5.869, 10.381, 11.378], [8.867, 2.793, 7.632], [9.089, 3.889, 14.881], [2.251, 5.004, 8.505], [7.91, 5.144, 7.955], [6.133, 6.55, 14.269], [3.472, 9.816, 7.986], [0.055, 9.592, 9.45], [2.214, 3.042, 19.207], [1.074, 2.634, 17.556], [1.722, 9.876, 24.654], [3.638, 4.534, 19.05], [0.764, 6.41, 20.799], [8.772, 8.117, 19.073], [6.279, 4.526, 19.044], [6.964, 6.378, 24.656], [3.405, 2.878, 20.994], [3.19, 1.174, 18.963], [2.036, 8.126, 22.837], [9.78, 9.881, 24.604], [9.776, 6.385, 24.611], [7.822, 2.87, 17.278], [0.165, 5.834, 16.056], [5.817, 1.128, 24.225], [4.567, 4.635, 22.644], [8.409, 6.381, 23.134], [5.944, 9.956, 20.73], [4.809, 8.177, 20.523], [4.566, 1.128, 22.639], [7.292, 4.63, 22.841], [7.445, 6.398, 19.245], [7.291, 1.129, 22.84], [3.444, 6.445, 20.857], [4.522, 6.388, 24.602], [8.739, 6.35, 20.987], [3.652, 8.243, 18.792], [5.82, 4.63, 24.228], [2.205, 9.735, 18.962], [7.29, 8.13, 22.843], [4.913, 4.58, 20.614], [2.04, 1.128, 22.837], [9.819, 1.13, 22.65], [9.778, 2.879, 24.605], [6.965, 9.88, 24.656], [2.037, 4.632, 22.831], [3.154, 9.877, 23.12], [4.523, 9.881, 24.594], [9.992, 1.133, 20.615], [7.464, 9.895, 19.303], [0.574, 1.128, 24.232], [9.818, 4.632, 22.652], [5.816, 8.129, 24.229], [6.954, 6.307, 17.292], [0.575, 4.629, 24.232], [5.972, 6.387, 20.7], [0.572, 8.127, 24.235], [8.879, 1.029, 18.967], [1.721, 6.374, 24.655], [8.716, 9.894, 21.017], [1.721, 2.882, 24.648], [0.699, 2.781, 20.499], [1.017, 4.793, 18.929], [7.448, 2.822, 19.266], [3.157, 6.38, 23.123], [8.407, 9.88, 23.133], [4.524, 2.88, 24.593], [10.161, 4.749, 20.57], [6.965, 2.879, 24.652], [6.193, 1.147, 18.838], [0.708, 10.066, 20.316], [8.409, 2.879, 23.131], [10.164, 8.113, 20.491], [3.156, 2.881, 23.118], [8.133, 0.684, 15.002], [8.676, 2.86, 20.966], [9.819, 8.126, 22.65], [8.854, 4.684, 19.007], [2.309, 6.414, 19.065], [4.726, 1.12, 20.466], [4.566, 8.128, 22.641], [9.656, 10.41, 16.411], [2.956, 9.546, 14.011], [2.991, 6.028, 17.139], [6.396, 2.985, 14.614], [7.868, 9.59, 13.596], [2.47, 1.642, 16.183], [4.423, 2.769, 16.751], [5.922, 8.224, 16.815], [1.507, 3.21, 10.405], [0.913, 9.924, 13.398], [3.413, 9.845, 20.917], [4.992, 6.183, 15.342], [5.374, 7.075, 12.93], [6.255, 8.196, 19.015], [1.063, 8.003, 18.914], [2.171, 5.683, 15.121], [9.925, 4.072, 17.129], [6.39, 1.419, 16.339], [5.929, 2.781, 20.772], [9.795, 8.88, 14.738], [0.508, 1.039, 14.887], [1.446, 10.314, 17.234], [7.48, 9.813, 17.232], [9.252, 6.659, 14.611], [7.05, 7.772, 14.86], [4.464, 3.162, 13.256], [1.9, 3.54, 14.807], [0.214, 2.787, 13.683], [1.088, 1.361, 12.196], [4.992, 4.786, 17.166]]}, "notes_on_the_results": {"known_limit": "Where our DFT code holds a lanthanide's 4f shell in the core, it uses pslibrary's PAW files with an added f projector. That projector was set by agreement with VASP, so a repeat in VASP isn't wholly independent. "}, "run_times": ["melt and quench of 2 cells with the learned potential PET-MAD, 64 runs (174 atoms): 2,714 to 5,619 s each on 4 vCPUs (AMD EPYC, Intel Xeon).", "r²SCAN relaxation in our DFT code, 128 runs (174 atoms): 144 to 793 s each on 16 vCPUs (AMD EPYC, Intel Xeon).", "HSE06 single point in our DFT code, 4 runs (174 atoms): 538 to 1,112 s each on 16 vCPUs (AMD EPYC, Intel Xeon)."]}